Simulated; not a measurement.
{"formula": "Y2SnF8", "space_group": "C2/m", "property": "band gap under pressure", "method": {"name": "r²SCAN, from cells of slightly less and more volume with the shape and atoms relaxed, at 0 K", "program": "dft", "known_error": "In our tests of r²SCAN on nine mostly stiff crystals without moments, the gap's dE/d ln V was on average 1.0 eV from the measured one and its dE/dP 7 meV per GPa, though a soft crystal's error per GPa can be many times that."}, "notes": ["The slopes leave out spin–orbit coupling, which can change them.", "The remaining notes are on the crystal's structure and ground state.", "The gap of a halide in r²SCAN is typically 25 to 35% too narrow, by our tests."], "caution": "Some of these results are doubtful; see the notes after them.", "structure": {"cell": {"a": 6.895, "b": 10.223, "c": 4.235, "beta": 102.14}, "sites": [["Y", "4g", 0, 0.3207, 0], ["Sn", "2c", 0, 0, 0.5], ["F", "4h", 0, 0.246, 0.5], ["F", "4i", 0.3792, 0, 0.7074], ["F", "8j", 0.191, 0.1364, 0.0766]], "relaxed_in": "r²SCAN", "starting_structure": "a calculated one from the Alexandria database"}, "values": {"gap_slope_with_pressure_meV_per_GPa": 7.7, "gap_slope_with_log_volume_eV": -0.71, "least_direct_gap_slope_with_log_volume_eV": -0.21, "hydrostatic_bulk_modulus_GPa": 91.4}, "ground_state": {"method": "r²SCAN", "program": "dft", "energy_above_hull_meV_per_atom": 66, "band_gap_eV": 5.19, "band_gap_with_spin_orbit_eV": 5.12, "magnetic_order": "none"}, "notes_on_the_results": {"notes": ["With 2% less and more volume (steps of 0.02 in ln V), and the shape and atoms relaxed, the pressure changes by +1.91 and −1.74 GPa, which is a bulk modulus of 91.4 GPa. Each 1% of volume changes a by 0.30%, b by 0.27% and c by 0.38%, and the angles too.", "The r²SCAN gap changes by +12 meV when squeezed and by −16 meV when stretched, so dE/d ln V is −0.71 eV and dE/dP is 7.7 meV per GPa.", "The least direct gap changes by +2 meV when squeezed and by −6 meV when stretched, so its dE/d ln V is −0.21 eV and its dE/dP is 2.3 meV per GPa. The two sides differ, so that slope is rough.", "In this method a strain lowers the structure's energy, so it is mechanically unstable, and these results are for it with its symmetry kept.", "A slope of under 1 eV in the volume is within the method's error, so even its sign is unsure."]}, "run_times": {"this_property": ["r²SCAN relaxation in a fixed cell, 7 runs (11 atoms, 288 k-points): from 4 s (1 step) to 21 s (4 steps) on 16 vCPUs, summing to 67 s.", "r²SCAN single point with band energies, 3 runs (11 atoms, bands at 66 k-points): from 6 s (80 k-points) to 6 s (72 k-points) on 4 vCPUs (AMD EPYC), summing to 18 s.", "Together these used 19 vCPU-minutes."]}}